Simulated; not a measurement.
{"formula": "K2BaIrO5", "space_group": "Immm", "property": "magnetic ground state among collinear orders", "method": {"name": "r²SCAN", "program": "dft", "known_error": "On insulators without a U in our tests, it told rightly whether a magnet has a net moment or is an antiferromagnet in 124 of 135, missed measured ordered moments by 0.4 μB on average, and gave an order to 9 of 22 that really have none. Its competing phases and elements may have used any of our builds. Put on one zero, their energies agreed within 0.13 meV per atom in nine of ten, but about one magnetic run in fifty ended in another state."}, "notes": ["The moments are spins alone, and a site's is that within a sphere whose radius is about 0.4 of its atom's shortest bond. That holds only a third to three quarters of a 4d or 5d ion's spin.", "A label such as O2 counts that element's sites, in the structure's order.", "The values with spin–orbit coupling rest on a further run, with no atom moved and the spins started along c. All the others leave it out.", "With spin–orbit coupling a gap in r²SCAN is usually too narrow, so it needn't be nearer the real one than the gap without.", "The magnetic orders were compared without spin–orbit coupling, which is strong on Ir, and can change which is lowest."], "caution": "Some of these results are doubtful; see the notes after them.", "values": {"magnetic_order": "antiferromagnetic", "kind_of_order_is_decided_in_this_method": true, "net_moment_μB_per_formula_unit": 0.0, "site_moments_μB": {"Ir": [1.03, -1.03], "O2": [0.23, -0.23]}, "with_spin_orbit": {"sizes_of_spin_moments_μB": {"Ir": 0.97, "O": {"from": 0.0, "to": 0.22}}}, "without_it_on_the_same_k_points": {"sizes_of_spin_moments_μB": {"Ir": 1.03, "O": {"from": 0.0, "to": 0.23}}}, "list_of_orders": [{"order": "the ground state's order (spins opposed in all of the Ir–Ir pairs at 3.88 Å, all at 5.93 Å and half at 7.21 Å)", "energy_meV_per_magnetic_atom": -42}, {"order": "spins opposed in all of the Ir–Ir pairs at 3.88 Å, half at 5.93 Å and half at 7.21 Å", "energy_meV_per_magnetic_atom": -41}, {"order": "spins opposed in all of the Ir–Ir pairs at 3.88 Å, none at 5.93 Å and half at 7.21 Å", "energy_meV_per_magnetic_atom": -40}, {"order": "spins opposed in none of the Ir–Ir pairs at 3.88 Å, all at 5.93 Å and half at 7.21 Å", "energy_meV_per_magnetic_atom": -10.4}, {"order": "parallel spins", "energy_meV_per_magnetic_atom": 0}]}, "structure": {"cell": {"a": 3.855, "b": 5.936, "c": 12.557}, "sites": [["K", "4i", 0, 0, 0.2807], ["Ba", "2b", 0, 0.5, 0.5], ["Ir", "2d", 0.5, 0, 0.5], ["O", "2c", 0.5, 0.5, 0], ["O", "8l", 0, 0.2673, 0.1076]], "relaxed_in": "r²SCAN", "starting_structure": "a calculated one from the Alexandria database"}, "ground_state": {"method": "r²SCAN", "program": "dft", "energy_above_hull_meV_per_atom": 0}, "notes_on_the_results": {"notes": ["By their coarse meshes of k-points, the list's energies can be several meV off.", "Spins are opposed in all of the Ir–Ir pairs at 3.85 Å. The spins form alternating (110) layers, 3.2 Å apart. The pairs that O bridges at over 140° are Ir–O–Ir at 3.85 Å (180°), all opposed.", "This is the lowest state found from seven collinear starts. The list's distances and energies, per Ir, are from rougher runs with fewer k-points, on the structure relaxed from parallel spins. With the two compared states relaxed and with the full k-points, this state lies 47 meV per Ir below parallel spins. The list leaves out further states, from −0.1 up.", "Without a U, the gap in r²SCAN of a compound with moments on an open d shell can be several times too narrow."]}}